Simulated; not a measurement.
{"formula": "AgSn5As4", "space_group": "I4/mmm", "property": "relaxed structure and formation energy", "method": {"name": "r²SCAN", "program": "dft", "known_error": "On compounds other than oxides and halides in our tests, it missed measured formation enthalpies by 0.06 eV per atom and volumes by 1.6% on average. Its competing phases and elements may have used any of our builds. Put on one zero, their energies agreed within 0.13 meV per atom in nine of ten, but about one magnetic run in fifty ended in another state."}, "notes": ["A learned potential took the relaxation's first steps, and DFT finished it. No distortion of lower symmetry was looked for, except any that an order of spins or orbitals brings, so the crystal may be unstable against one.", "The values with spin–orbit coupling rest on a further run, with no atom moved. All the others leave it out.", "The hull is built from a list of measured and predicted phases of these elements, in the same method. Most of those were relaxed by a learned potential and then loosely by DFT, which in a few left the potential's cell as it was.", "In our tests the cohesive energies of 22 transition metals missed by 0.4 eV per atom on average, and a compound carries its elements' errors in proportion.", "The states at the Fermi level are averaged over about 0.1 eV.", "A label such as Sn1 counts that element's sites, in the structure's order.", "The formation energy is relative to fcc Ag, grey Sn and black As (not its usual form).", "Our list of phases has no other structure of this formula, so none was compared.", "r²SCAN puts grey tin, the reference for Sn, about 0.1 eV per atom too far below white tin, the metal (against the real difference in Mehl et al., arXiv:2010.07168). So a metal's formation energy can be about 0.1 eV too high for each Sn atom, as our fit to measured intermetallics also finds, with a wide scatter. That changes its energy above the hull only where elemental Sn is a competing phase."], "values": {"formation_energy_eV_per_atom": 0.015, "energy_above_hull_meV_per_atom": 77, "cohesive_energy_eV_per_atom": 3.05, "band_gap_eV": 0.0, "states_at_fermi_level_per_eV_per_atom": 0.38, "unenhanced_sommerfeld_coefficient_mJ_per_K2_per_mol_of_atoms": 0.89, "density_g_per_cm3": 6.96, "volume_Å3_per_atom": 23.87, "magnetic_order": "none", "formation_energy_with_spin_orbit_eV_per_atom": 0.02, "band_gap_with_spin_orbit_eV": 0.0, "states_at_fermi_level_with_spin_orbit_per_eV_per_atom": 0.38, "dimensions_of_bonding": 3, "is_polar": false, "nearest_neighbours_Å": {"Sn–As": 2.81, "Ag–Sn": 2.87}, "neighbours": {"Ag": "6 Sn (4 at 2.87 and 2 at 2.96 Å) [octahedron]", "Sn1": "4 Ag at 2.87 Å and 2 As at 2.93 Å", "Sn2": "5 As (1 at 2.81 and 4 at 2.87 Å) and 1 Ag at 2.96 Å", "Sn3": "6 As (1 at 2.84, 4 at 2.87 and 1 at 2.95 Å) [SnAs₆ octahedron]", "As1": "6 Sn (1 at 2.81, 4 at 2.87 and 1 at 2.95 Å)", "As2": "6 Sn (1 at 2.84, 4 at 2.87 and 1 at 2.93 Å)"}, "lowest_mixture_of_other_formulas": [{"formula": "SnAs", "space_group": "C2/m", "share_of_atoms": 0.8, "formation_energy_eV_per_atom": -0.077, "structure_is_by_analogy": true}, {"formula": "Ag", "share_of_atoms": 0.1}, {"formula": "Sn", "share_of_atoms": 0.1}], "energy_above_that_mixture_meV_per_atom": 77}, "structure": {"cell": {"a": 4.059, "c": 28.984}, "sites": [["Ag", "2a", 0, 0, 0], ["Sn", "2b", 0, 0, 0.5], ["Sn", "4e", 0, 0, 0.1022], ["Sn", "4e", 0, 0, 0.3009], ["As", "4e", 0, 0, 0.1992], ["As", "4e", 0, 0, 0.399]], "relaxed_in": "r²SCAN", "before_relaxation": {"source": "a calculated one from the Alexandria database", "space_group": "I4/mmm", "cell": {"a": 4.099, "c": 29.11}, "sites": [["Ag", "2a", 0, 0, 0], ["Sn", "2b", 0, 0, 0.5], ["Sn", "4e", 0, 0, 0.1015], ["Sn", "4e", 0, 0, 0.3005], ["As", "4e", 0, 0, 0.1998], ["As", "4e", 0, 0, 0.3993]]}}, "notes_on_the_results": {"notes": ["Through its 2 As, Sn1 shares corners with 10 Sn (Sn–As–Sn 91 to 180°). Through its 5 As, Sn2 shares edges with 8 Sn, and corners with 9 Sn (Sn–As–Sn 91 to 180°). Through its 6 As, Sn3 shares edges with 12 Sn, and corners with 6 Sn (Sn–As–Sn 180°). That count leaves out Ag.", "No lower state came from starting with parallel or opposed spins."]}, "run_times": {"relaxation_and_ground_state": ["The learned potential PET-MAD, first guess at the structure, which DFT may not use (10 atoms): 11 s on 4 vCPUs (AMD EPYC).", "r²SCAN single point, 7 runs (10 atoms): from 9 s (49 k-points, spin-polarised) to 17 s (144 k-points, spin-polarised, light settings) on 4 vCPUs, summing to 81 s.", "r²SCAN single point, 4 runs (20 atoms, spin-polarised, light settings): from 8 s to 19 s (both of those: 72 k-points) on 16 vCPUs, summing to 57 s.", "r²SCAN relaxation, 2 runs (10 atoms): 8 s (243 k-points, 4 steps) and 22 s (400 k-points, 6 steps) on 16 vCPUs (Intel Xeon).", "r²SCAN single point with band energies (10 atoms, 200 k-points, bands at 106 k-points): 16 s on 16 vCPUs (Intel Xeon).", "r²SCAN single point with density of states (10 atoms, 81 k-points, 648-point k-mesh for the density of states): 16 s on 4 vCPUs (Intel Xeon).", "r²SCAN+SOC single point with density of states (10 atoms, 81 k-points, 648-point k-mesh for the density of states): 35 s on 16 vCPUs (Intel Xeon).", "Together these used 44 vCPU-minutes."]}}